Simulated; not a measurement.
{"formula": "BiPO4", "space_group": "P2_1/c", "property": "point defect", "of": {"defect": "C on O's site", "site": ["O", "4e", 0.3542, 0.6014, 0.0376]}, "method": {"name": "DD-RSH-CAM supercell at one k-point, with the atoms held where r²SCAN left them after a search in PBEsol, and corrected for its size", "program": "VASP 6.6.1, with our DFT code for the band gap and the permittivities, and pydefect 0.10.1 for the correction", "known_error": "Four deep acceptors' levels were 0.4 to 1.2 eV deeper than measured."}, "notes": ["VASP then ran DD-RSH-CAM on seven of the defect's structures and on the perfect cell, with the atoms held. Those are the states that were stable in r²SCAN or might become so, and the hybrid hasn't tested any other charge. The valence-band top is the perfect cell's highest level, moved by r²SCAN's step from its k-point to the true top, and the gap of 6.5 eV is DD-RSH-CAM's by our DFT code. These values leave out spin–orbit coupling, which narrows the ground state's gap by 0.70 eV. DD-RSH-CAM's share of exact exchange falls from 100% at short range to 24% at long range, which is the inverse of the crystal's electronic permittivity, and is half way between at 0.3 Å.", "In our tests on nine oxides of Zn, Cd or main-group metals, DD-RSH-CAM's gap was always wider than the measured one, by 0.7 eV on average. So this gap may be too wide, and levels may lie nearer one edge or both than is given.", "The remaining notes are on the crystal's structure and ground state.", "With spin–orbit coupling a gap in r²SCAN is usually too narrow, so it needn't be nearer the real one than the gap without."], "caution": "Some of these results are doubtful; see the notes after them.", "values": {"host_band_gap_eV": 6.49, "stable_charges": [4, 0, -2], "further_charges_may_be_stable": true, "transition_levels": [{"charges": "+4/0", "above_valence_band_eV": 3.61, "below_conduction_band_eV": 2.88}, {"charges": "0/-2", "above_valence_band_eV": 3.62, "below_conduction_band_eV": 2.87}]}, "structure": {"cell": {"a": 6.486, "b": 6.966, "c": 8.172, "beta": 126.43}, "sites": [["Bi", "4e", 0.1979, 0.1429, 0.2858], ["P", "4e", 0.315, 0.6623, 0.2018], ["O", "4e", 0.1418, 0.6577, 0.6233], ["O", "4e", 0.1814, 0.5067, 0.2393], ["O", "4e", 0.3542, 0.6014, 0.0376], ["O", "4e", 0.4072, 0.2042, 0.1155]], "relaxed_in": "r²SCAN", "starting_structure": "a calculated one from the Materials Project"}, "ground_state": {"method": "r²SCAN", "program": "our DFT code", "energy_above_hull_meV_per_atom": 0, "magnetic_order": "none"}, "notes_on_the_results": {"notes": ["Charges from +4 to −2 were calculated, in a supercell of 72 atoms whose images lie 9.5 Å apart. There, at one mean-value k-point, away from Γ, VASP relaxed 23 defect structures with PBEsol, and then, with r²SCAN, the best at each charge that the defect held. A relaxation stops, often at its first step in the second functional, once it is predicted to gain under 4 meV more in the first or 8 meV in the second, and that gain is counted. One that runs out of steps may have up to 50 meV left. The size correction (after Kumagai and Oba) uses a static permittivity of 21 to 72 by axis. Of three sites it is on the one that is lowest at a charge of −2, by 0.51 and 0.60 eV in PBEsol. Its other charges were started only there, and on another site its levels may differ. Of the four sites that O has, only three were calculated.", "As the Fermi level rises through the gap, the defect's charge goes from +4 to 0, then −2. (+4/0) lies 3.61 eV above the valence-band top and 2.88 eV below the conduction-band bottom. It takes more than one electron at once (negative U), and there the charge +3 lies 0.55 eV higher, +2 lies 0.90 eV higher and +1 lies 0.43 eV higher. (0/−2) lies 3.62 eV above the valence-band top and 2.87 eV below the conduction-band bottom. It takes more than one electron at once, but there the charge −1 lies 0.08 eV higher, so near that a negative U isn't shown.", "Counting from the valence-band top, the study from r²SCAN's energies, in HSE06's gap of 5.3 eV, has (+4/0) at 2.60 eV; (0/−1) at 2.74 eV; (−1/−2) at 2.83 eV. That puts (+4/0) 2.73 eV, (0/−1) 2.59 eV and (−1/−2) 2.50 eV below HSE06's conduction-band bottom.", "At a charge of −2, it has 1 P at 1.69 Å and 2 Bi at 2.24 to 2.29 Å, where O had 1 P at 1.57 Å and 2 Bi at 2.38 Å, and lies 0.4 Å off the site. At a charge of 0, it has 1 O at 1.51 Å and 1 P at 1.77 Å, where O had 1 P at 1.57 Å, and lies 0.8 Å off the site. At a charge of +4, it has 2 O at 1.22 to 1.33 Å, where O had 1 P at 1.57 Å (of which 1 P is now 1.80 Å away), and lies 1.3 Å off the site, and one P atom has moved 1.1 Å off its site.", "At a charge of +4, DD-RSH-CAM leaves a force of 1.2 eV/Å, net of any in the perfect cell, on an atom, so that state might gain up to some tenths of an eV by relaxing.", "No charge more positive than +4 was calculated, though it may reach one, so a level may be missing. Only the nearest neighbours are listed, so longer bonds may be left out.", "The remaining notes are on the crystal's structure and ground state.", "Without spin–orbit coupling, a wide gap in r²SCAN of an oxide of Bi is typically within about 10% of the measured edge of absorption."]}, "run_times": {"this_property": ["Our DFT code, r²SCAN DFPT permittivity and Born charges with their ground state (24 atoms, 36 k-points, further k-points of its own for the field's response): 30 s on 4 vCPUs (AMD EPYC).", "Our DFT code, RPA@r²SCAN dielectric matrix at one q-point with its ground state (24 atoms, 2 k-points, 1,239 empty bands, 150 eV screening cutoff): 39 s on 16 vCPUs (Intel Xeon).", "Our DFT code, DD-RSH-CAM single point (24 atoms, 3×3×3 k-mesh): 77 s on 16 vCPUs (Intel Xeon).", "Our DFT code, DD-RSH-CAM's screened stand-in single point with band energies (24 atoms, 3×3×3 k-mesh, bands at 4 k-points): 2.0 min on 16 vCPUs (Intel Xeon).", "Our DFT code, r²SCAN single point (24 atoms, 36 k-points): 11 s on 4 vCPUs (AMD EPYC).", "Our DFT code, HSE06 single point with band energies (24 atoms, 3×3×3 k-mesh, bands at 4 k-points): 81 s on 16 vCPUs (Intel Xeon).", "Our DFT code, r²SCAN single point with band energies (24 atoms, 72 k-points, bands at 4 k-points): 9 s on 16 vCPUs (Intel Xeon).", "Our DFT code, r²SCAN DFPT Γ-point phonons, permittivity and Born charges with their ground state (24 atoms, 36 k-points, further k-points of its own for the field's response): 58 s on 16 vCPUs (AMD EPYC).", "pydefect, finite-size charge corrections, 32 runs: 2 to 5 s each on 4 vCPUs, summing to 88 s.", "Its runs, timed or not, include those on the perfect crystal, and the semilocal search for the defect's structures."]}}